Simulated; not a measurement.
{"formula": "FeRuRh2Ir4", "space_group": "P4/mmm", "property": "orbital make-up of the electronic states", "method": {"name": "r²SCAN, with Löwdin's projections of the states", "program": "our DFT code", "known_error": "In our tests on 61 crystals, our DFT code and VASP agreed within 0.05 eV on a centre and 1 point on a share nine times in ten, but another choice of orbitals often changes a share by 10 to 60% of itself, and typically moves a centre by 0.1 eV, or by 0.3 for an early metal's d and 0.7 for a metal's p."}, "notes": ["Our DFT code projects the states on free atoms' orbitals, made orthogonal by Löwdin's method, and our own script averages over energy, so counts and shares are approximate.", "A shell's centre is the mean energy of the middle 80% of its filled states, over all its element's atoms, and its marks are the means around their 10% and 90% points. Its count includes its share of the bonds, so a formally empty shell has one too.", "Energies are from the Fermi level, and states are counted down to −12 eV. A shell may have gaps between its marks, so its centre is a mean and needn't be a level. Weight in a distant band can pull a mark far out, and the centre too.", "Densities of states are of both spins, and are converged to about 5%, except beside narrow peaks and in dips. Those at the Fermi level are averaged over about 0.1 eV, so beside a steep edge they take in its tail.", "The rest of the states lies in shells that aren't named, such as most elements' outer s, or in no orbital, as between the atoms. Most metals' empty p shells aren't projected on, so their neighbours' counts and shares take in part of that weight.", "These states are calculated without spin–orbit coupling, which would split Ir 5d.", "The remaining notes are on the crystal's structure and ground state.", "r²SCAN puts the magnetic metals Cr, Fe and Co too low in energy beside many of their compounds, so one that has been made can seem unstable, most of all where that element is among its competing phases.", "r²SCAN can give a metal moments that are too large, or that the real one lacks, and can choose the wrong order."], "values": {"filled_shells": {"Fe 3d": {"electrons_per_atom": 6.5, "centre_eV": -3.38, "lower_mark_eV": -5.6, "upper_mark_eV": -0.9}, "Ru 4d": {"electrons_per_atom": 7.2, "centre_eV": -3.03, "lower_mark_eV": -6.0, "upper_mark_eV": -0.5}, "Rh 4d": {"electrons_per_atom": 8.2, "centre_eV": -3.32, "lower_mark_eV": -6.2, "upper_mark_eV": -0.8}, "Ir 5d": {"electrons_per_atom": 7.9, "centre_eV": -3.63, "lower_mark_eV": -6.2, "upper_mark_eV": -0.8}}, "states_at_the_fermi_level_per_eV_per_atom": 0.99, "mean_states_per_eV_per_atom_in_ranges_from_the_fermi_level": {"−1.5 to 0 eV": 1.11, "−0.3 to 0 eV": 1.07, "0 to 0.3 eV": 1.03, "0 to 1.5 eV": 1.03}, "shares_at_the_fermi_level_percent": {"Ir 5d": 44, "Rh 4d": 25, "Ru 4d": 17, "Fe 3d": 7, "the rest": 6}, "states_at_the_fermi_level_per_eV_per_atom_of_its_element": {"Fe 3d": 0.59, "Ru 4d": 1.36, "Rh 4d": 1.0, "Ir 5d": 0.87}}, "structure": {"cell": {"a": 3.798, "c": 7.634}, "sites": [["Fe", "1a", 0, 0, 0], ["Ru", "1c", 0.5, 0.5, 0], ["Rh", "1b", 0, 0, 0.5], ["Rh", "1d", 0.5, 0.5, 0.5], ["Ir", "4i", 0, 0.5, 0.2472]], "relaxed_in": "r²SCAN", "starting_structure": "a calculated one from the Alexandria database"}, "ground_state": {"method": "r²SCAN", "program": "our DFT code", "energy_above_hull_meV_per_atom": 60, "magnetic_order": "antiferromagnetic"}, "notes_on_the_results": {"notes": ["Within 1.5 eV of the Fermi level the density of states, per eV and atom and averaged over about 0.1 eV, is highest (1.41) at +1.35 eV. Within 1.5 eV of the Fermi level it is lowest (0.74) at +0.75 eV."]}, "run_times": {"this_property": ["Our DFT code, r²SCAN single point with density of states (16 atoms, 225 k-points, 1,377-point k-mesh for the density of states, spin-polarised): 75 s on 16 vCPUs (AMD EPYC)."]}}